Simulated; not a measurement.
{"formula": "Cs4Au3As", "space_group": "Pmm2", "property": "relaxed structure and formation energy", "method": {"name": "r²SCAN", "program": "our DFT code", "known_error": "On alloys and other crystals with few anions or none in our tests, it missed measured formation enthalpies by 0.05 eV per atom and volumes by 1.5% on average. Its competing phases and elements may have used any of our builds. Put on one zero, their energies agreed within 0.13 meV per atom in nine of ten, but about one magnetic run in fifty ended in another state."}, "notes": ["The values with spin–orbit coupling rest on a further run, with no atom moved. All the others leave it out. In our tests on six compounds, our DFT code and VASP differed by 0.01 eV per atom on average in the coupling's effect on the formation energy.", "The hull is built from a list of measured and predicted phases of these elements, in the same method. Most of those were relaxed by a learned potential and then loosely by DFT, which in a few left the potential's cell as it was.", "In our tests the cohesive energies of 22 transition metals missed by 0.4 eV per atom on average, and a compound carries its elements' errors in proportion.", "A label such as Cs1 counts that element's sites, in the structure's order.", "The formation energy is relative to bcc Cs, fcc Au and black As (not its usual form).", "Our list of phases has no other structure of this formula, so none was compared."], "caution": "Some of these results are doubtful; see the notes after them.", "values": {"formation_energy_eV_per_atom": -0.434, "energy_above_hull_meV_per_atom": 58, "cohesive_energy_eV_per_atom": 2.42, "band_gap_eV": 0.0, "states_at_fermi_level_per_eV_per_atom": 0.11, "unenhanced_sommerfeld_coefficient_mJ_per_K2_per_mol_of_atoms": 0.25, "density_g_per_cm3": 6.14, "volume_Å3_per_atom": 40.48, "magnetic_order": "none", "formation_energy_with_spin_orbit_eV_per_atom": -0.415, "band_gap_with_spin_orbit_eV": 0.0, "states_at_fermi_level_with_spin_orbit_per_eV_per_atom": 0.19, "dimensions_of_bonding": 3, "is_polar": true, "nearest_neighbours_Å": {"Au–As": 2.51, "Au–Au": 2.84, "Cs–Au": 3.5, "Cs–As": 3.55}, "neighbours": {"Cs1": "3 Au (2 at 3.50 and 1 at 3.67 Å), 4 As at 3.86 Å and 6 Cs (2 at 4.38 and 4 at 4.44 Å)", "Cs2": "7 Au (4 at 3.74, 2 at 3.75 and 1 at 4.12 Å) and 8 Cs (2 at 4.37, 4 at 4.48 and 2 at 4.74 Å)", "Cs3": "2 As at 3.55 Å, 5 Au (1 at 3.67 and 4 at 3.89 Å) and 6 Cs (2 at 4.38 and 4 at 4.48 Å)", "Cs4": "6 Au (4 at 3.76 and 2 at 3.80 Å), 1 As at 3.98 Å and 8 Cs (2 at 4.37, 4 at 4.44 and 2 at 4.74 Å)", "Au1 and Au3": "2 Au at 2.84 Å (113° apart) and 7 Cs at 3.67 to 3.80 Å", "Au2": "2 As at 2.51 Å (142° apart) and 7 Cs (2 at 3.50, 4 at 3.89 and 1 at 4.12 Å)", "As": "2 Au at 2.51 Å (142° apart) and 7 Cs (2 at 3.55, 4 at 3.86 and 1 at 3.98 Å)"}, "lowest_mixture_of_other_formulas": [{"formula": "Cs2AuAs", "space_group": "Cmcm", "share_of_atoms": 0.5, "formation_energy_eV_per_atom": -0.617, "structure_is_by_analogy": true}, {"formula": "CsAu", "space_group": "Cmcm", "share_of_atoms": 0.5, "formation_energy_eV_per_atom": -0.366, "structure_is_from": "Alexandria"}], "energy_above_that_mixture_meV_per_atom": 58}, "structure": {"cell": {"a": 4.736, "b": 5.429, "c": 12.596}, "sites": [["Cs", "1a", 0, 0, 0], ["Cs", "1b", 0, 0.5, 0.497], ["Cs", "1c", 0.5, 0, 0.7079], ["Cs", "1d", 0.5, 0.5, 0.2055], ["Au", "1a", 0, 0, 0.2916], ["Au", "1b", 0, 0.5, 0.8242], ["Au", "1c", 0.5, 0, 0.4162], ["As", "1d", 0.5, 0.5, 0.8894]], "relaxed_in": "r²SCAN", "before_relaxation": {"source": "a calculated one from the Alexandria database", "space_group": "Pmm2", "cell": {"a": 4.798, "b": 5.472, "c": 12.83}, "sites": [["Cs", "1a", 0, 0, 0], ["Cs", "1b", 0, 0.5, 0.495], ["Cs", "1c", 0.5, 0, 0.7108], ["Cs", "1d", 0.5, 0.5, 0.206], ["Au", "1a", 0, 0, 0.2896], ["Au", "1b", 0, 0.5, 0.8254], ["Au", "1c", 0.5, 0, 0.4192], ["As", "1d", 0.5, 0.5, 0.891]]}}, "notes_on_the_results": {"notes": ["DFT reaches this structure both by itself and after a learned potential has taken the relaxation's first steps. No distortion of lower symmetry was looked for, except any that an order of spins or orbitals brings, so the crystal may be unstable against one.", "The states at the Fermi level are averaged over about 0.1 eV. Its bands overlap so little that this average may be what gives it most of them, so they and the Sommerfeld coefficient are only rough.", "The CsAu in the mixture lies 6 meV per atom below a measured form, which is in space group Pm-3m (COD 1517937).", "No lower state came from starting with parallel spins.", "Any gap is under 0.05 eV, as the valence and conduction bands touch or nearly do.", "With spin–orbit coupling it has no gap, as the valence and conduction bands touch. Without it there is none, as they overlap by at least 0.02 eV.", "Its bands, in r²SCAN, touch or overlap only slightly, and that functional can close a real gap."]}, "run_times": {"relaxation_and_ground_state": ["The learned potential PET-MAD, first guess at the structure, which DFT may not use (8 atoms): 10 s on 4 vCPUs (AMD EPYC).", "Our DFT code, r²SCAN single point, 5 runs (8 atoms): from 19 s (100 k-points, light settings) to 35 s (100 k-points, spin-polarised, light settings) on 4 vCPUs (Intel Xeon), summing to 2.5 min.", "Our DFT code, r²SCAN relaxation, 2 runs (8 atoms): 30 s (120 k-points, 7 steps) and 30 s (288 k-points, 2 steps) on 16 vCPUs (Intel Xeon).", "Our DFT code, r²SCAN relaxation (8 atoms, 48 k-points, 5 steps): 37 s on 4 vCPUs (Intel Xeon).", "Our DFT code, r²SCAN single point with band energies, 2 runs (8 atoms, 168 k-points): 23 s (bands at 152 k-points) and 33 s (bands at 422 k-points) on 16 vCPUs (Intel Xeon).", "Our DFT code, r²SCAN single point with band energies, 2 runs (8 atoms, 168 k-points): 33 s (bands at 7 k-points) and 49 s (bands at 22 k-points) on 4 vCPUs (Intel Xeon).", "Our DFT code, r²SCAN single point with density of states (8 atoms, 64 k-points, 512-point k-mesh for the density of states): 17 s on 16 vCPUs (Intel Xeon).", "Our DFT code, r²SCAN+SOC single point with density of states (8 atoms, 64 k-points, 512-point k-mesh for the density of states): 54 s on 16 vCPUs (Intel Xeon).", "Our DFT code, r²SCAN+SOC single point with band energies (8 atoms, 64 k-points, bands at 13 k-points): 24 s on 16 vCPUs (Intel Xeon).", "Together these used 75 vCPU-minutes."]}}